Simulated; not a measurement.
{"formula": "Al5C3N", "space_group": "P6_3mc", "property": "point defect", "of": {"defect": "Tb on Al's site", "site": ["Al", "2a", 0, 0, 0.1883]}, "method": {"name": "HSE06 supercell at one k-point, with the atoms held where r²SCAN left them after a search in PBEsol, and corrected for its size, with the 4f electrons of Tb held in the core, as many as Tb³⁺ has", "program": "VASP 6.6.1, with our DFT code for the band gap and the permittivities, and pydefect 0.10.1 for the correction", "known_error": "This sort of defect wasn't checked systematically, but donors' levels deeper than 0.1 eV were 0.3 eV from measured ones on average, and anion vacancies' 0.5 eV; any level at which the 4f shell of Tb gains or loses an electron is missing, and so is any charge that needs one."}, "notes": ["VASP then ran HSE06 on one of the defect's structures and on the perfect cell, with the atoms held. Those are the states that were stable in r²SCAN or might become so, and the hybrid hasn't tested any other charge. The valence-band top is the perfect cell's highest level, moved by r²SCAN's step from its k-point to the true top, and the gap of 1.6 eV is HSE06's by our DFT code.", "The 4f electrons of Tb are held in the core, so any band edge, level or trapping that they would bring is left out.", "An electron that might trap itself beside it wasn't sought. Only the nearest neighbours are listed, so longer bonds may be left out.", "The remaining notes are on the crystal's structure and ground state.", "A real form can lie above another if it is made at high pressure or temperature. DFT can also misrank two forms, as r²SCAN puts rutile above anatase, and hcp Co above bcc.", "The gap in r²SCAN is typically 20 to 30% too narrow, by our tests."], "caution": "The crystal's structure or ground state is in some doubt; see the notes after the results.", "values": {"host_band_gap_eV": 1.63, "stable_charges": [0], "transition_levels": []}, "structure": {"cell": {"a": 3.289, "c": 21.682}, "sites": [["Al", "2a", 0, 0, 0], ["Al", "2a", 0, 0, 0.1883], ["Al", "2b", "1/3", "2/3", 0.0846], ["Al", "2b", "1/3", "2/3", 0.3028], ["Al", "2b", "1/3", "2/3", 0.8946], ["C", "2a", 0, 0, 0.0985], ["C", "2a", 0, 0, 0.3455], ["C", "2b", "1/3", "2/3", 0.9817], ["N", "2b", "1/3", "2/3", 0.218]], "relaxed_in": "r²SCAN", "starting_structure": "a measured one from the Crystallography Open Database"}, "ground_state": {"method": "r²SCAN", "program": "our DFT code", "energy_above_hull_meV_per_atom": 55, "magnetic_order": "none"}, "notes_on_the_results": {"notes": ["Charges from +2 to −2 were calculated, in a supercell of 126 atoms whose images lie 8.7 Å apart. There, at one mean-value k-point, away from Γ, VASP relaxed 17 defect structures with PBEsol, and then, with r²SCAN, the best at each charge that the defect held. A relaxation stops, often at its first step in the second functional, once it is predicted to gain under 4 meV more in the first or 8 meV in the second, and that gain is counted. One that runs out of steps may have up to 50 meV left. The size correction (after Kumagai and Oba) uses a static permittivity of 13.8 to 14.4 by axis. Of three sites it is on the one that is lowest at a charge of 0, by 0.79 and 3.09 eV in PBEsol. Its other charges were started only there, and on another site its levels may differ. Of the five sites that Al has, only three were calculated.", "The defect is neutral at every Fermi level, with no level found in the gap. No positive state was found to be stable in the gap. No negative state was found to be stable in the gap.", "Counting from the valence-band top, the study from r²SCAN's energies, in the same gap, has no level in the gap.", "At a charge of 0, it has 1 C at 2.23 Å and 3 N at 2.27 Å, where Al had 1 C at 1.95 Å and 3 N at 2.01 Å.", "The remaining notes are on the crystal's structure and ground state.", "Another structure of this formula, one from the Materials Project in space group P6_3/mmc, lies 9 meV per atom below the crystal."]}, "run_times": {"this_property": ["Our DFT code, r²SCAN single point (18 atoms, 98 k-points): 10 s on 4 vCPUs (AMD EPYC).", "Our DFT code, HSE06 single point (18 atoms, 128 k-points): 36 s on 16 vCPUs (AMD EPYC).", "Our DFT code, r²SCAN single point with band energies (18 atoms, 162 k-points, bands at 4 k-points): 32 s on 4 vCPUs (Intel Xeon).", "Our DFT code, r²SCAN DFPT Γ-point phonons, permittivity and Born charges with their ground state (18 atoms, 128 k-points, further k-points of its own for the field's response): 39 s on 16 vCPUs (AMD EPYC).", "pydefect, finite-size charge corrections, 16 runs: 2 to 3 s each on 4 vCPUs (AMD EPYC), summing to 39 s.", "Its runs, timed or not, include those on the perfect crystal, and the semilocal search for the defect's structures."]}}